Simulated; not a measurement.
{"formula": "Ni5(PO4)4", "space_group": "P-1", "property": "band gap and magnetic moments under pressure", "method": {"name": "r²SCAN+U (U = 2.4 eV on Ni), from cells of slightly less and more volume with the shape and atoms relaxed, at 0 K", "program": "dft", "known_error": "In our tests of r²SCAN on nine mostly stiff crystals without moments, the gap's dE/d ln V was on average 1.0 eV from the measured one and its dE/dP 7 meV per GPa, though a soft crystal's error per GPa can be many times that, and those tests say nothing of a magnet's slopes."}, "notes": ["The remaining notes are on the crystal's structure and ground state.", "In our tests on oxides of divalent Mn or Ni, the gap in r²SCAN with a U was mostly too narrow, by up to 1.8 eV.", "r²SCAN+U can choose the wrong magnetic order, or give one to a crystal that really has none."], "values": {"gap_slope_with_pressure_meV_per_GPa": 29.8, "gap_slope_with_log_volume_eV": -2.17, "least_direct_gap_slope_with_log_volume_eV": -1.82, "log_moment_slope_with_log_volume": 0.7, "hydrostatic_bulk_modulus_GPa": 72.8}, "structure": {"cell": {"a": 4.949, "b": 7.874, "c": 8.023, "alpha": 110.94, "beta": 91.7, "gamma": 100.18}, "sites": [["Ni", "1a", 0, 0, 0], ["Ni", "2i", 0.1018, 0.2401, 0.7641], ["Ni", "2i", 0.3506, 0.5883, 0.3191], ["P", "2i", 0.1512, 0.2073, 0.4283], ["P", "2i", 0.3765, 0.7009, 0.9712], ["O", "2i", 0.0825, 0.0268, 0.2666], ["O", "2i", 0.088, 0.7552, 0.4477], ["O", "2i", 0.2177, 0.6704, 0.1267], ["O", "2i", 0.253, 0.8285, 0.9044], ["O", "2i", 0.2646, 0.37, 0.3798], ["O", "2i", 0.3107, 0.2192, 0.9625], ["O", "2i", 0.353, 0.1836, 0.5722], ["O", "2i", 0.3486, 0.5064, 0.8234]], "relaxed_in": "r²SCAN+U (U = 2.4 eV on Ni)", "starting_structure": "a calculated one from the Materials Project"}, "ground_state": {"method": "r²SCAN+U", "program": "dft", "energy_above_hull_meV_per_atom": 76, "band_gap_eV": 0.38, "magnetic_order": "antiferromagnetic"}, "notes_on_the_results": {"notes": ["With 1% less and more volume (steps of 0.01 in ln V), and the shape and atoms relaxed, in the same magnetic order, the pressure changes by +0.72 and −0.73 GPa, which is a bulk modulus of 72.8 GPa. Each 1% of volume changes a by 0.37%, b by 0.18% and c by 0.64%, and the angles too.", "The r²SCAN+U gap changes by +20 meV when squeezed and by −23 meV when stretched, so dE/d ln V is −2.17 eV and dE/dP is 29.8 meV per GPa.", "The least direct gap changes by +17 meV when squeezed and by −20 meV when stretched, so its dE/d ln V is −1.82 eV and its dE/dP is 25.1 meV per GPa.", "The integral of the spin density's size, which is 0.38 μB per atom, changes by −0.69% when squeezed and by +0.71% when stretched, so d ln m/d ln V is 0.70."]}, "run_times": {"this_property": ["r²SCAN+U relaxation in a fixed cell, 9 runs (50 atoms, 80 k-points, spin-polarised): from 81 s (5 steps) to 5.3 min (6 steps) on 16 vCPUs, summing to 35 min.", "r²SCAN+U single point with band energies, 3 runs (50 atoms, 80 k-points, bands at 65 k-points, spin-polarised): 70 s to 2.5 min each on 16 vCPUs, summing to 5.8 min.", "Together these used 11 vCPU-hours."]}}